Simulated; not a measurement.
{"material": "Rh₂Sn on Cd₂SeTe(110)", "family": "metallic compounds on III–V and II–VI semiconductors", "design": {"semiconductor": "Cd2SeTe", "face": "(110)", "contact": "Rh2Sn"}, "name": "Rh₂Sn on Cd₂SeTe(110)", "semiconductor": "Cd2SeTe", "semiconductor_face": "(110)", "contact": "Rh2Sn", "contact_structure": "relaxed from COD 1522864", "contact_space_group": "Pnma", "spin": "none, so any magnetic order is left out", "terminating_element": null, "segregated_element": null, "method": "Periodic cells of alternating semiconductor and contact, each with two interfaces and its own orientation of the contact, which takes the strain. The learned potential PET-MAD chose each cell's endings and arrangement. Our DFT code then relaxed all but the semiconductor's middle in r²SCAN (PAW, 480 eV). A barrier joins r²SCAN's Fermi level to the bulk's HSE06 band edges through the electrostatic potential in that middle, with spin–orbit coupling in the valence edge. It and the interface energy are means of the cell's two interfaces. The interface energy is against the bulk semiconductor and the strained contact, whose strain energy is the learned potential's, at the chemical potentials given, which are in the middle of any range that is left free, and against the pure element for any added atoms. That with no reservoir has each cell at the potentials that favour it least, of those that the two crystals allow with the difference between the two mixed elements held as given. A relaxation has settled once its forces are under 0.12 eV/Å and the next step promises under 0.03 eV, or once they are under 0.35 eV/Å and two steps have gained under 0.03 eV.", "check_against_measurements": {"summary": "This method failed its comparison with measurements on such contacts. Against 47 published barriers of cleanly laid contacts on III–V crystals, nearly all pure metals and two on an antimony-covered face, it was 0.30 eV off (root mean square), and 0.19 eV too low on average. The difference between two contacts on one crystal was 0.22 eV off, which is worse than the 0.17 eV of predicting none, though the difference between two semiconductors under one metal did beat that. These compounds, the ordered alloys and interface energies are unchecked. So these values are this method's, and aren't known to be a real contact's.", "properties": {}}, "notes": ["with one cell, the barrier is that of the arrangement found, and another search could give a different one", "every interface is clean and at 0 K; the search lets the outer 3 to 4 Å of each crystal mix, which for a reactive metal can take up most or all of the contact, as that may be only 11 Å thick", "the search is short and can miss the lowest arrangement, and the barriers have no image lowering or band bending", "the k-mesh is shifted to leave out the zone's centre, so states at a band's very edge aren't sampled; a negative barrier means that the Fermi level lies in the band, and its size is rough", "VASP supplied the band edges' small steps from the k-mesh to the true extrema, and the spin–orbit shift", "the two mixed elements' chemical potentials differ as the energies of formation of CdSe and CdTe do, or as nearly as the contact allows", "Cd₂SeTe is an ordered crystal, which stands for the alloy with equal parts", "a parent compound's calculated gap is 0.2 to 0.4 eV too narrow, so this crystal's is probably narrower than the real alloy's", "the comparison with measurements above has no II–VI crystal; in a separate one, electron barriers on ZnS, ZnTe and CdTe were nearly 0.4 eV too low"], "caution": "Some of these results are doubtful; see the notes after them.", "electron_barrier_eV": 0.07, "hole_barrier_eV": 1.02, "hse06_band_gap_eV": 1.1, "interface_energy_J_per_m2": 0.84, "interface_energy_with_no_reservoir_J_per_m2": 0.92, "values_are": "means over the cells", "cells_without_a_result": 0, "barrier_standard_error_eV": 0.17, "barrier_standard_error_is": "from the difference between a cell's two interfaces", "chemical_potentials_against_the_elements_eV": {"Cd": -0.55, "Se": -0.95, "Te": -0.55, "Rh": -0.31, "Sn": -0.62}, "cells": [{"contact_face": "(010)", "contact_strains_percent": [-0.8, -3.6], "area_angstrom2": 85.4, "formula": "Cd39Rh53Se18Sn28Te21", "electron_barrier_eV": 0.07, "hole_barrier_eV": 1.02, "interface_energy_J_per_m2": 0.84, "rough_electron_barriers_at_the_semiconductors_upper_and_lower_faces_from_the_field_in_its_middle_eV": [0.24, -0.1], "k_mesh": [4, 2, 1], "largest_force_eV_per_angstrom": 0.08, "relaxation_settled": true, "thickest_mixed_layer_angstrom": 0.0, "contact_atoms": 81, "contact_atoms_over_3.6_angstrom_from_the_semiconductors": 60, "structure_from_the_learned_potential": {"lattice_angstrom": [[4.501, 6.324, 0.0], [-9.002, 6.324, 0.0], [-0.296, 3.32, 44.445]], "species": ["Rh", "Rh", "Rh", "Rh", "Rh", "Rh", "Sn", "Rh", "Rh", "Sn", "Sn", "Sn", "Rh", "Sn", "Sn", "Sn", "Sn", "Rh", "Rh", "Rh", "Rh", "Rh", "Te", "Cd", "Te", "Cd", "Cd", "Te", "Cd", "Se", "Se", "Se", "Cd", "Cd", "Te", "Cd", "Cd", "Te", "Te", "Cd", "Se", "Cd", "Se", "Cd", "Se", "Cd", "Cd", "Te", "Cd", "Te", "Cd", "Te", "Se", "Cd", "Se", "Cd", "Se", "Cd", "Cd", "Te", "Cd", "Te", "Cd", "Te", "Se", "Cd", "Se", "Cd", "Se", "Cd", "Cd", "Te", "Cd", "Te", "Cd", "Te", "Se", "Cd", "Se", "Cd", "Se", "Cd", "Cd", "Te", "Cd", "Te", "Cd", "Te", "Cd", "Cd", "Se", "Se", "Se", "Cd", "Te", "Cd", "Cd", "Te", "Te", "Cd", "Rh", "Rh", "Rh", "Rh", "Sn", "Sn", "Rh", "Sn", "Sn", "Rh", "Rh", "Rh", "Rh", "Sn", "Sn", "Sn", "Rh", "Rh", "Sn", "Rh", "Rh", "Rh", "Rh", "Sn", "Sn", "Rh", "Rh", "Rh", "Rh", "Sn", "Sn", "Rh", "Rh", "Rh", "Rh", "Rh", "Rh", "Rh", "Rh", "Rh", "Rh", "Sn", "Sn", "Rh", "Rh", "Sn", "Sn", "Sn", "Sn", "Rh", "Rh", "Rh", "Rh", "Sn", "Sn", "Rh", "Rh", "Rh", "Rh"], "cartesian_positions_angstrom": [[-5.075, 9.501, -18.114], [3.118, 6.896, -18.104], [-1.312, 10.021, -17.994], [-0.633, 6.265, -17.925], [-7.509, 7.899, -17.833], [-0.644, 3.292, -17.784], [-2.769, 7.871, -17.703], [-3.033, 4.721, -17.712], [-5.14, 6.519, -17.72], [0.985, 8.39, -17.658], [-3.495, 11.592, -17.654], [1.634, 4.71, -17.658], [3.525, 4.958, -15.871], [-5.511, 8.515, -15.76], [-1.156, 4.895, -15.684], [-5.007, 4.599, -15.689], [-0.677, 1.242, -15.728], [-3.127, 9.628, -15.636], [-0.642, 8.306, -15.548], [-3.252, 6.546, -15.426], [0.988, 3.162, -15.428], [-7.018, 6.437, -15.355], [1.506, 8.182, -13.963], [1.54, 5.325, -13.913], [-2.38, 8.178, -13.591], [-4.113, 11.316, -13.594], [-5.064, 6.405, -13.262], [-7.627, 8.032, -13.168], [-2.215, 3.386, -11.601], [0.027, 4.877, -11.438], [-4.55, 4.826, -11.219], [-4.507, 10.968, -11.026], [-2.207, 9.614, -11.004], [2.174, 3.358, -10.955], [-2.275, 1.712, -9.232], [0.088, 6.178, -9.095], [-4.495, 6.189, -8.901], [-2.21, 7.814, -8.927], [-6.745, 7.866, -8.87], [4.425, 6.336, -8.914], [-4.488, 4.688, -6.714], [-2.267, 9.597, -6.729], [-4.514, 11.083, -6.749], [2.231, 3.319, -6.681], [-0.004, 4.768, -6.794], [-2.219, 3.205, -6.81], [-4.501, 6.213, -4.5], [-2.25, 7.905, -4.5], [-4.501, 12.537, -4.5], [-6.751, 7.905, -4.5], [0.0, 6.213, -4.5], [2.25, 7.905, -4.5], [-4.501, 4.744, -2.25], [-2.25, 9.598, -2.25], [-4.501, 11.068, -2.25], [2.25, 3.273, -2.25], [0.0, 4.744, -2.25], [-2.25, 3.273, -2.25], [-4.501, 6.213, 0.0], [-2.25, 7.905, 0.0], [-4.501, 12.537, 0.0], [-6.751, 7.905, 0.0], [0.0, 6.213, 0.0], [2.25, 7.905, 0.0], [-4.501, 4.744, 2.25], [-2.25, 9.598, 2.25], [-4.501, 11.068, 2.25], [2.25, 3.273, 2.25], [0.0, 4.744, 2.25], [-2.25, 3.273, 2.25], [-4.501, 6.213, 4.5], [-2.25, 7.905, 4.5], [-4.501, 12.537, 4.5], [-6.751, 7.905, 4.5], [0.0, 6.213, 4.5], [2.25, 7.905, 4.5], [-4.527, 4.764, 6.74], [-2.276, 9.663, 6.669], [-4.52, 11.085, 6.779], [2.266, 3.126, 6.892], [0.017, 4.67, 6.703], [-2.274, 3.278, 6.739], [-4.729, 6.411, 8.853], [-2.271, 7.78, 8.771], [-8.803, 6.333, 8.952], [2.279, 7.813, 8.931], [0.018, 6.148, 8.909], [-6.774, 8.184, 9.402], [-2.35, 9.644, 10.768], [-2.214, 3.378, 10.923], [-4.568, 4.669, 10.944], [-0.038, 4.85, 11.269], [-4.428, 11.255, 11.354], [2.406, 4.024, 12.646], [-3.386, 8.099, 13.025], [-0.925, 6.452, 13.12], [-4.379, 5.143, 13.512], [-2.936, 2.106, 13.52], [0.668, 1.638, 13.518], [-3.019, 11.016, 13.812], [1.738, 3.254, 15.233], [-2.752, 6.614, 15.264], [0.764, 6.801, 15.376], [-1.102, 2.032, 15.388], [3.123, 5.433, 15.586], [-0.777, 4.681, 15.604], [-3.419, 3.538, 15.642], [-1.361, 8.725, 15.726], [-5.231, 7.857, 15.707], [-7.984, 6.649, 15.687], [-5.707, 5.135, 15.81], [1.174, 4.937, 17.624], [-5.486, 9.829, 17.628], [-3.739, 5.459, 17.626], [-3.145, 11.094, 17.612], [0.691, 2.273, 17.618], [-0.975, 6.659, 17.69], [-3.324, 8.102, 17.724], [1.396, 8.031, 17.664], [-1.591, 3.822, 17.934], [3.591, 6.501, 17.932], [-6.169, 7.007, 18.014], [-0.852, 9.681, 18.071], [3.301, 4.97, 19.992], [-1.218, 8.097, 20.049], [1.845, 2.819, 19.91], [-2.648, 5.94, 19.958], [1.253, 6.71, 19.905], [-3.243, 9.893, 19.917], [-0.299, 4.648, 20.012], [-4.795, 7.82, 20.041], [-7.912, 6.445, 20.034], [-3.396, 3.278, 20.045], [-0.942, 1.997, 20.032], [-5.438, 5.183, 20.071], [3.648, 6.382, 22.17], [-0.866, 9.542, 22.198], [-0.735, 6.572, 22.222], [-5.246, 9.72, 22.162], [1.35, 4.748, 22.169], [-3.161, 7.906, 22.209], [1.543, 8.001, 22.191], [-2.966, 11.162, 22.204], [-1.538, 3.874, 22.188], [-6.036, 7.026, 22.214], [0.737, 2.137, 22.197], [-3.78, 5.289, 22.238], [3.293, 4.94, 24.321], [-1.21, 8.154, 24.386], [1.857, 2.799, 24.501], [-2.662, 6.002, 24.515], [1.309, 6.746, 24.479], [-3.276, 9.886, 24.479], [-0.277, 4.686, 24.326], [-4.807, 7.804, 24.373], [-7.898, 6.452, 24.357], [-3.427, 3.288, 24.365], [-0.932, 2.034, 24.345], [-5.461, 5.141, 24.4]]}, "structure_relaxed_in_r2scan": {"lattice_angstrom": [[4.501, 6.324, 0.0], [-9.002, 6.324, 0.0], [-0.298, 3.318, 44.427]], "species": ["Rh", "Rh", "Rh", "Rh", "Rh", "Rh", "Sn", "Rh", "Rh", "Sn", "Sn", "Sn", "Rh", "Sn", "Sn", "Sn", "Sn", "Rh", "Rh", "Rh", "Rh", "Rh", "Te", "Cd", "Te", "Cd", "Cd", "Te", "Cd", "Se", "Se", "Se", "Cd", "Cd", "Te", "Cd", "Cd", "Te", "Te", "Cd", "Se", "Cd", "Se", "Cd", "Se", "Cd", "Cd", "Te", "Cd", "Te", "Cd", "Te", "Se", "Cd", "Se", "Cd", "Se", "Cd", "Cd", "Te", "Cd", "Te", "Cd", "Te", "Se", "Cd", "Se", "Cd", "Se", "Cd", "Cd", "Te", "Cd", "Te", "Cd", "Te", "Se", "Cd", "Se", "Cd", "Se", "Cd", "Cd", "Te", "Cd", "Te", "Cd", "Te", "Cd", "Cd", "Se", "Se", "Se", "Cd", "Te", "Cd", "Cd", "Te", "Te", "Cd", "Rh", "Rh", "Rh", "Rh", "Sn", "Sn", "Rh", "Sn", "Sn", "Rh", "Rh", "Rh", "Rh", "Sn", "Sn", "Sn", "Rh", "Rh", "Sn", "Rh", "Rh", "Rh", "Rh", "Sn", "Sn", "Rh", "Rh", "Rh", "Rh", "Sn", "Sn", "Rh", "Rh", "Rh", "Rh", "Rh", "Rh", "Rh", "Rh", "Rh", "Rh", "Sn", "Sn", "Rh", "Rh", "Sn", "Sn", "Sn", "Sn", "Rh", "Rh", "Rh", "Rh", "Sn", "Sn", "Rh", "Rh", "Rh", "Rh"], "cartesian_positions_angstrom": [[-5.132, 9.499, -18.126], [3.092, 6.972, -18.098], [-1.339, 10.062, -17.974], [-0.651, 6.27, -17.964], [-7.542, 7.869, -17.829], [-0.617, 3.337, -17.79], [-2.77, 7.875, -17.735], [-3.049, 4.709, -17.702], [-5.119, 6.552, -17.716], [0.939, 8.4, -17.66], [-3.528, 11.596, -17.674], [1.645, 4.755, -17.66], [3.542, 4.979, -15.876], [-5.532, 8.515, -15.782], [-1.115, 4.934, -15.7], [-4.979, 4.603, -15.664], [-0.694, 1.247, -15.703], [-3.165, 9.595, -15.656], [-0.629, 8.333, -15.533], [-3.194, 6.534, -15.457], [0.986, 3.151, -15.439], [-6.997, 6.409, -15.358], [1.49, 8.148, -13.936], [1.54, 5.295, -13.913], [-2.426, 8.217, -13.602], [-4.079, 11.281, -13.6], [-5.007, 6.416, -13.287], [-7.579, 8.006, -13.198], [-2.218, 3.371, -11.602], [0.023, 4.857, -11.4], [-4.548, 4.813, -11.205], [-4.503, 10.968, -11.009], [-2.203, 9.607, -11.001], [2.184, 3.346, -10.983], [-2.274, 1.696, -9.217], [0.09, 6.158, -9.08], [-4.497, 6.173, -8.907], [-2.208, 7.801, -8.913], [-6.742, 7.863, -8.875], [4.431, 6.324, -8.915], [-4.487, 4.687, -6.705], [-2.267, 9.602, -6.738], [-4.512, 11.081, -6.738], [2.236, 3.317, -6.694], [-0.003, 4.76, -6.774], [-2.221, 3.21, -6.819], [-4.501, 6.213, -4.5], [-2.25, 7.905, -4.5], [-4.501, 12.537, -4.5], [-6.751, 7.905, -4.5], [0.0, 6.213, -4.5], [2.25, 7.905, -4.5], [-4.501, 4.744, -2.25], [-2.25, 9.598, -2.25], [-4.501, 11.068, -2.25], [2.25, 3.273, -2.25], [0.0, 4.744, -2.25], [-2.25, 3.273, -2.25], [-4.501, 6.213, 0.0], [-2.25, 7.905, 0.0], [-4.501, 12.537, 0.0], [-6.751, 7.905, 0.0], [0.0, 6.213, 0.0], [2.25, 7.905, 0.0], [-4.501, 4.744, 2.25], [-2.25, 9.598, 2.25], [-4.501, 11.068, 2.25], [2.25, 3.273, 2.25], [0.0, 4.744, 2.25], [-2.25, 3.273, 2.25], [-4.501, 6.213, 4.5], [-2.25, 7.905, 4.5], [-4.501, 12.537, 4.5], [-6.751, 7.905, 4.5], [0.0, 6.213, 4.5], [2.25, 7.905, 4.5], [-4.524, 4.767, 6.728], [-2.275, 9.672, 6.674], [-4.521, 11.087, 6.764], [2.274, 3.14, 6.893], [0.022, 4.671, 6.695], [-2.275, 3.292, 6.744], [-4.715, 6.409, 8.858], [-2.259, 7.786, 8.764], [-8.814, 6.31, 8.966], [2.284, 7.817, 8.92], [0.026, 6.142, 8.91], [-6.777, 8.17, 9.374], [-2.324, 9.635, 10.797], [-2.199, 3.389, 10.926], [-4.553, 4.671, 10.919], [-0.036, 4.868, 11.268], [-4.43, 11.228, 11.308], [2.414, 3.994, 12.644], [-3.382, 8.085, 13.023], [-0.906, 6.49, 13.15], [-4.352, 5.118, 13.521], [-2.967, 2.141, 13.525], [0.672, 1.621, 13.53], [-2.996, 11.092, 13.771], [1.802, 3.209, 15.243], [-2.748, 6.629, 15.272], [0.801, 6.789, 15.414], [-1.087, 2.109, 15.352], [3.095, 5.437, 15.559], [-0.812, 4.71, 15.61], [-3.462, 3.508, 15.694], [-1.376, 8.736, 15.743], [-5.219, 7.85, 15.71], [-8.068, 6.634, 15.719], [-5.722, 5.164, 15.803], [1.131, 4.895, 17.62], [-5.492, 9.864, 17.613], [-3.778, 5.445, 17.638], [-3.143, 11.102, 17.629], [0.649, 2.256, 17.629], [-0.954, 6.692, 17.708], [-3.362, 8.075, 17.739], [1.391, 8.033, 17.698], [-1.623, 3.856, 17.95], [3.56, 6.464, 17.943], [-6.172, 7.053, 18.015], [-0.912, 9.659, 18.09], [3.34, 4.943, 19.991], [-1.186, 8.072, 20.064], [1.848, 2.818, 19.918], [-2.636, 5.927, 19.967], [1.284, 6.686, 19.934], [-3.189, 9.877, 19.962], [-0.286, 4.63, 19.998], [-4.778, 7.817, 20.033], [-7.908, 6.452, 20.023], [-3.401, 3.278, 20.056], [-0.942, 1.991, 20.021], [-5.432, 5.196, 20.059], [3.614, 6.372, 22.168], [-0.914, 9.537, 22.21], [-0.721, 6.58, 22.223], [-5.23, 9.738, 22.15], [1.334, 4.718, 22.158], [-3.186, 7.869, 22.22], [1.538, 8.027, 22.194], [-2.97, 11.217, 22.199], [-1.534, 3.89, 22.176], [-6.037, 7.064, 22.204], [0.7, 2.118, 22.184], [-3.813, 5.266, 22.222], [3.32, 4.919, 24.314], [-1.206, 8.117, 24.377], [1.868, 2.79, 24.465], [-2.65, 5.953, 24.481], [1.335, 6.734, 24.473], [-3.269, 9.869, 24.424], [-0.259, 4.672, 24.317], [-4.792, 7.775, 24.387], [-7.9, 6.462, 24.358], [-3.44, 3.274, 24.35], [-0.934, 2.042, 24.344], [-5.467, 5.152, 24.387]]}}], "notes_on_the_results": {"notes": ["at electron barriers under 0.14 eV the Fermi level is inside r²SCAN's own conduction band, whose electrons may hold the barrier up", "the search could add or remove atoms at the chemical potentials given, as if from a reservoir, and the interface energy includes what that gained; had the two crystals been their only source, with pure elements left over or the alloy's proportions shifted, the same cells would give 0.92 J/m², or less if those elements reacted in turn"]}, "run_times": ["structure search with the learned potential PET-MAD (159 atoms): 1,093 s on 16 vCPUs (AMD EPYC).", "r²SCAN relaxation in our DFT code (159 atoms): 295 s on 16 vCPUs (AMD EPYC).", "r²SCAN single point in our DFT code (159 atoms): 310 s on 60 vCPUs (AMD EPYC)."]}